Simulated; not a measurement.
{"formula": "C10H12N2O5", "space_group": "P2_1", "property": "orbital make-up of the electronic states", "method": {"name": "r²SCAN+rVV10, with Löwdin's projections of the states", "program": "our DFT code", "known_error": "In our tests on 61 crystals, our DFT code and VASP agreed within 0.05 eV on a centre and 1 point on a share nine times in ten, but another choice of orbitals often changes a share by 10 to 60% of itself, and typically moves a centre by 0.1 eV, or by 0.3 for an early metal's d and 0.7 for a metal's p."}, "notes": ["Our DFT code projects the states on free atoms' orbitals, made orthogonal by Löwdin's method, and our own script averages over energy, so counts and shares are approximate.", "A shell's centre is the mean energy of the middle 80% of its filled states, over all its element's atoms, and its marks are the means around their 10% and 90% points. Its count includes its share of the bonds, so a formally empty shell has one too.", "Energies are from the valence-band top, and states are counted down to −12 eV. A shell may have gaps between its marks, so its centre is a mean and needn't be a level. Weight in a distant band can pull a mark far out, and the centre too.", "The shares of the highest filled and the lowest empty state are means over any states that are degenerate with them. Those within 0.3 eV can differ, since a flatter band nearby can outweigh that state.", "The rest of the states lies in shells that aren't named, such as most elements' outer s, or in no orbital, as between the atoms.", "The remaining notes are on the crystal's structure and ground state.", "In a crystal of molecules, the gap in r²SCAN+rVV10 was typically 35 to 45% narrower than by G₀W₀ in our tests."], "caution": "Some of these results are doubtful; see the notes after them.", "structure": {"cell": {"a": 8.416, "b": 7.417, "c": 8.69, "beta": 115}, "sites": [["C", "2a", 0.0499, 0, 0.2478], ["C", "2a", 0.0727, 0.2459, 0.4801], ["C", "2a", 0.089, 0.7195, 0.6702], ["C", "2a", 0.1948, 0.5908, 0.2627], ["C", "2a", 0.2148, 0.1433, 0.5075], ["C", "2a", 0.2322, 0.7812, 0.2281], ["C", "2a", 0.3303, 0.8076, 0.1149], ["C", "2a", 0.3386, 0.897, 0.3869], ["C", "2a", 0.3323, 0.1501, 0.0854], ["C", "2a", 0.4303, 0.9832, 0.1797], ["H", "2a", 0.0794, 0.3478, 0.5713], ["H", "2a", 0.122, 0.5926, 0.3412], ["H", "2a", 0.1171, 0.5211, 0.1438], ["H", "2a", 0.2051, 0.1648, 0.0899], ["H", "2a", 0.2366, 0.8166, -0.0179], ["H", "2a", 0.3162, 0.5167, 0.3306], ["H", "2a", 0.3389, 0.1518, 0.619], ["H", "2a", 0.3084, 0.134, 0.9519], ["H", "2a", 0.3967, 0.8242, 0.5073], ["H", "2a", 0.3982, 0.5518, 0.1094], ["H", "2a", 0.443, 0.4773, 0.8275], ["H", "2a", 0.4473, 0.7905, 0.8155], ["O", "2a", 0.0618, 0.8739, 0.1446], ["O", "2a", 0.2229, 0.809, 0.6967], ["O", "2a", 0.4276, 0.3095, 0.1554], ["O", "2a", 0.454, 0.6703, 0.1403], ["O", "2a", 0.4707, 0.9866, 0.3596], ["N", "2a", 0.0932, 0.5893, 0.7869], ["N", "2a", 0.2025, 0.0188, 0.3878]], "relaxed_in": "r²SCAN+rVV10", "starting_structure": "a measured one from the Crystallography Open Database"}, "values": {"filled_shells": {"C 2p": {"electrons_per_atom": 2.5, "centre_eV": -5.25, "lower_mark_eV": -9.5, "upper_mark_eV": -1.5}, "H 1s": {"electrons_per_atom": 0.6, "centre_eV": -5.25, "lower_mark_eV": -9.9, "upper_mark_eV": -1.8}, "O 2p": {"electrons_per_atom": 4.6, "centre_eV": -3.46, "lower_mark_eV": -8.3, "upper_mark_eV": -0.3}, "N 2p": {"electrons_per_atom": 3.5, "centre_eV": -4.65, "lower_mark_eV": -11.0, "upper_mark_eV": -0.6}}, "shares_within_0.3_eV_of_the_valence_band_top_percent": {"O 2p": 55, "C 2p": 25, "N 2p": 14, "H 1s": 3, "the rest": 2}, "shares_within_0.3_eV_of_the_conduction_band_bottom_percent": {"C 2p": 68, "N 2p": 15, "O 2p": 11, "H 1s": 1, "the rest": 5}, "shares_of_the_highest_filled_state_percent": {"O 2p": 51, "C 2p": 33, "N 2p": 12, "H 1s": 2, "the rest": 2}, "shares_of_the_lowest_empty_state_percent": {"C 2p": 67, "N 2p": 15, "O 2p": 12, "H 1s": 1, "the rest": 5}}, "ground_state": {"method": "r²SCAN+rVV10", "program": "our DFT code", "energy_above_hull_meV_per_atom": 240, "magnetic_order": "none"}, "notes_on_the_results": {"notes": ["What a shell has below the lowest energy that is counted, as in the 2s bands of N, O and F, is left out, so its count can be short. That limit may run through a band here, so the marks and centres of N 2p may depend on it."]}, "run_times": {"this_property": ["Our DFT code, r²SCAN+rVV10 single point with density of states (58 atoms, 4×4×4 k-mesh, 448-point k-mesh for the density of states): 98 s on 16 vCPUs (AMD EPYC)."]}}